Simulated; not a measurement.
{"formula": "Ga2AlN3", "space_group": "Imm2", "property": "point defect", "of": {"defect": "N on Ga's site"}, "method": {"name": "HSE06 supercell at one k-point, with the atoms held where r²SCAN left them after a search in PBEsol, and corrected for its size", "program": "VASP 6.6.1, with our DFT code for the band gap and the permittivities, and pydefect 0.10.1 for the correction", "known_error": "This sort of defect wasn't checked systematically, but donors' levels deeper than 0.1 eV were 0.3 eV from measured ones on average, and anion vacancies' 0.5 eV."}, "notes": ["Only the nearest neighbours are listed, so longer bonds may be left out.", "The remaining notes are on the crystal's structure and ground state.", "The gap in r²SCAN is typically 20 to 30% too narrow, by our tests."], "caution": "Some of these results are doubtful; see the notes after them.", "structure": {"cell": {"a": 3.151, "b": 9.453, "c": 4.451}, "sites": [["Ga", "4d", 0, 0.3341, 0], ["Al", "2a", 0, 0, 0.0011], ["N", "2b", 0, 0.5, 0.7377], ["N", "4d", 0, 0.1627, 0.7565]], "relaxed_in": "r²SCAN", "starting_structure": "a calculated one from the Alexandria database"}, "values": {"host_band_gap_eV": 3.77, "stable_charges": [2, 1, 0, -1, -2], "transition_levels": [{"charges": "+2/+1", "above_valence_band_eV": 0.85, "below_conduction_band_eV": 2.91}, {"charges": "+1/0", "above_valence_band_eV": 2.12, "below_conduction_band_eV": 1.65}, {"charges": "0/-1", "above_valence_band_eV": 2.35, "below_conduction_band_eV": 1.42}, {"charges": "-1/-2", "above_valence_band_eV": 3.63, "below_conduction_band_eV": 0.14}]}, "ground_state": {"method": "r²SCAN", "program": "our DFT code", "energy_above_hull_meV_per_atom": 13, "magnetic_order": "none"}, "notes_on_the_results": {"notes": ["Charges from +2 to −2 were calculated, in a supercell of 72 atoms whose images lie 9.5 Å apart. There, at one mean-value k-point, away from Γ, VASP relaxed 19 defect structures with PBEsol, and then, with r²SCAN, the best at each charge that the defect held. A relaxation stops, often at its first step in the second functional, once it is predicted to gain under 4 meV more in the first or 8 meV in the second, and that gain is counted. One that runs out of steps may have up to 50 meV left. The size correction (after Kumagai and Oba) uses a static permittivity of 9.2.", "VASP then ran HSE06 on five of the defect's structures and on the perfect cell, with the atoms held. Those are the states that were stable in r²SCAN or might become so, and the hybrid hasn't tested any other charge. The valence-band top is the perfect cell's highest level, moved by r²SCAN's step from its k-point to the true top, and the gap of 3.8 eV is HSE06's by our DFT code.", "As the Fermi level rises through the gap, the defect's charge goes from +2 to +1, then 0, then −1, then −2. (+2/+1) lies 0.85 eV above the valence-band top and 2.91 eV below the conduction-band bottom. (+1/0) lies 2.12 eV above the valence-band top and 1.65 eV below the conduction-band bottom. (0/−1) lies 2.35 eV above the valence-band top and 1.42 eV below the conduction-band bottom. (−1/−2) lies 3.63 eV above the valence-band top and 0.14 eV below the conduction-band bottom.", "Counting from the valence-band top, the study from r²SCAN's energies, in the same gap, has (+2/+1) at 0.73 eV; (+1/0) at 2.20 eV; (0/−1) at 2.21 eV; (−1/−2) at 3.70 eV.", "At a charge of +2, it has 4 N at 1.53 to 1.62 Å, where Ga had 4 N at 1.95 Å. At a charge of +1, with one unpaired electron and 78% of the atoms' spin on two N, it has 3 N at 1.48 Å, where Ga had 4 N at 1.95 Å (of which 1 N is now 2.45 Å away), and lies 0.3 Å off the site. At a charge of 0, it has 3 N at 1.54 Å, where Ga had 4 N at 1.95 Å (of which 1 N is now 2.60 Å away), and lies 0.3 Å off the site. At a charge of −1, with one unpaired electron and 64% of the atoms' spin on one N, it has 2 N at 1.48 Å, where Ga had 4 N at 1.95 Å (of which 2 N are now 2.46 to 3.07 Å away), and lies 1.1 Å off the site. At a charge of −2, it has 2 N at 1.51 Å, where Ga had 4 N at 1.95 Å (of which 2 N are now 2.65 to 3.17 Å away), and lies 1.1 Å off the site.", "That near the conduction-band bottom, and at so high a charge, (−1/−2) may not lie in the gap at all, given the error of the correction for the cell's size.", "The charge 0 is stable by only 0.11 eV, which is within this method's error, so it may not be stable at all. HSE06 often makes so wide a gap too narrow, by a few tenths of an eV or, in the widest, by over 2 eV, so levels may lie further from one edge or both than is given, and one just inside the true gap may be missed."]}, "run_times": {"this_property": ["Our DFT code, r²SCAN single point (6 atoms, 135 k-points): 6 s on 4 vCPUs (Intel Xeon Platinum 8488C).", "Our DFT code, HSE06 single point (6 atoms, 135 k-points): 12 s on 16 vCPUs (AMD EPYC).", "Our DFT code, r²SCAN single point with band energies (6 atoms, 243 k-points, bands at 4 k-points): 9 s on 4 vCPUs (Intel Xeon Platinum 8175M).", "Our DFT code, r²SCAN DFPT Γ-point phonons, permittivity and Born charges with their ground state (6 atoms, 240 k-points, further k-points of its own for the field's response): 40 s on 4 vCPUs (Intel Xeon 6975P-C).", "pydefect, finite-size charge corrections, 22 runs: 2 to 3 s each on 4 vCPUs, summing to 51 s.", "Its runs, timed or not, include those on the perfect crystal, and the semilocal search for the defect's structures."]}}